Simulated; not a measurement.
{"material": "amorphous SiO₂/largely crystalline HfO₂ with an oxide layer of 75% Pb and 25% Ta", "family": "dipole layers between amorphous silica and largely crystalline hafnia", "design": {"dopant": "Pb", "codopant": "Ta", "share": 25}, "added_cations_1e14_per_cm2": {"Pb": 5.44, "Ta": 1.81}, "method": "Learned potentials made this structure. NEP89 quenched the two films, and PET-MAD relaxed them, and then, with every mass set to 25 u, melted the middle of the stack at 5000 K, held it at 3200 K for 4.5 ps, cooled it to 1400 K in 9 ps and then to 100 K, and relaxed it. r²SCAN at 500 eV (PAW, Γ point, dipole correction) then relaxed it for up to 12 steps, towards 0.12 eV/Å. Atoms tagged 0 stayed where the potentials put them, and those tagged 2 moved as one body. The undoped stacks' and crystalline oxides' values were calculated beforehand in the DFT code, with the same PAW files. A threshold shift is the vacuum step of a blank, which is the same stack with a layer of HfO₂, less this stack's.", "check_against_measurements": "This method missed its check: for six elements, differences between mean shifts were 0.32 V off, where 0.25 was allowed and predicting no change gives 0.44. That supports a large change's direction, and not its size. The other quantities are unchecked. No measured shift was compared for Pb.", "limits": "There is no silicon channel, gate metal or fixed charge, and the layer was put at the interface by hand. The potentials have no explicit long-range electrostatics. PET-MAD's energies favour large dipoles more than r²SCAN's do, so it probably exaggerates differences between layers. The slab's free faces can set its gap. The melt's height is fixed by an assumed volume for each oxide, which the added thickness mostly repeats.", "note": "This is one small glass. Its step scatters from glass to glass by 0.6 to 1.2 V, depending on the layer, so only the mean of many is a prediction. A state's shares are as the DFT code divides it among the atoms, and another division would give other shares.", "zero_of_the_shifts": "The blank only adds HfO₂ to HfO₂, which should shift nothing, yet its vacuum step lies 0.26 ± 0.05 V from that of the stack with no layer, for an unknown cause. So the zero of these shifts is unsure by about that much, and those from the blank were mostly more negative than the measured ones.", "threshold_shift_of_all_cells_V": {"mean": -0.718, "standard_error": 0.073, "cells": 128, "mean_from_the_stack_with_no_layer": -0.453}, "r2SCAN": {"vacuum_step_hafnia_less_silica_eV": -1.367, "slab_gap_eV": 3.676, "highest_filled_state_shares": {"Si": 0.0, "O": 0.88, "Hf": 0.05, "Pb": 0.06, "Ta": 0.0}, "lowest_empty_state_shares": {"Si": 0.01, "O": 0.35, "Hf": 0.03, "Pb": 0.57, "Ta": 0.05}, "threshold_shift_V": -0.006, "largest_force_left_eV_per_angstrom": 0.107, "dopants": {"Pb": {"effective_coordination_number": 3.23, "oxygen_bond_angstrom": 2.323, "share_of_its_oxygens_on_Si": 0.56, "share_of_its_oxygens_on_Hf": 0.25}, "Ta": {"effective_coordination_number": 4.9, "oxygen_bond_angstrom": 1.937, "share_of_its_oxygens_on_Si": 0.0, "share_of_its_oxygens_on_Hf": 0.67}}, "Si_O_Si_bridges": 44, "oxygens_on_one_Si": 8, "O_O_bonds": 0}, "structure_from_the_learned_potentials": {"cell_angstrom": [10.5, 10.5, 30.0], "elements": "Si Si Si O Si O Si O O O O Si Si Si Si O O Si O Si Si O O Si O Si O O Si O O Si O Si O Si Si O Si Si Si O O O O O O O O Si O O O O Si O O O O O O O O O O O O O O O O O O Hf Hf O O O O O O O O O Hf O O O O O O O O Hf O O O Hf O Hf O O Hf O Hf Hf Hf O O O Hf O O Hf Hf O O Hf O O Hf Hf O O O Hf Hf O O Hf Hf O Hf O O O O Hf Hf O O Hf O O O O O O O Pb O Pb O Pb Ta Pb Ta Pb O O O O Pb", "tags": "1011110001110111010111011010011010000100011100000101010010010000010101112111121121112221222121112212112211222222221122221121211112112121121212211111111111111111111", "positions_angstrom": [[3.614, 5.663, 11.352], [4.583, 10.281, 6.331], [5.686, 7.658, 11.285], [9.022, 10.282, 12.29], [10.307, 7.621, 14.356], [8.654, 3.86, 10.195], [7.96, 3.932, 8.717], [3.571, 0.845, 5.573], [2.392, 4.998, 7.835], [6.608, 2.926, 11.197], [5.91, 6.911, 9.863], [8.326, 6.547, 12.061], [2.43, 1.911, 6.09], [2.038, 1.174, 11.38], [5.071, 2.829, 10.711], [2.016, 2.666, 11.979], [4.439, 0.126, 7.934], [9.09, 1.025, 13.351], [9.932, 1.533, 7.589], [8.026, 3.524, 11.637], [9.78, 10.345, 10.865], [2.9, 0.804, 10.049], [4.771, 2.489, 9.112], [1.369, 10.396, 13.985], [4.564, 6.768, 12.056], [3.667, 1.329, 8.736], [3.095, 6.288, 9.964], [2.744, 3.464, 5.662], [8.448, 7.494, 6.888], [9.471, 7.099, 13.037], [2.342, 0.099, 12.627], [3.612, 7.319, 6.618], [7.918, 0.849, 14.402], [7.721, 10.218, 6.15], [0.664, 5.128, 5.969], [2.115, 6.365, 8.667], [6.062, 6.389, 8.357], [4.518, 1.744, 11.777], [2.249, 4.91, 6.21], [8.604, 1.15, 8.443], [9.87, 1.815, 5.986], [1.531, 3.39, 14.747], [0.537, 0.814, 10.932], [8.865, 6.635, 10.534], [9.361, 3.34, 5.648], [0.924, 1.578, 5.521], [7.606, 2.42, 8.258], [9.434, 7.773, 8.166], [8.337, 8.736, 5.848], [9.928, 7.459, 9.639], [4.711, 6.505, 7.496], [4.454, 4.296, 11.022], [7.852, 10.403, 7.762], [10.215, 8.878, 10.363], [9.651, 4.77, 6.392], [9.295, 4.494, 7.964], [0.703, 6.508, 9.431], [6.132, 10.405, 5.804], [3.072, 6.178, 5.562], [7.99, 4.97, 12.417], [4.128, 8.732, 6.032], [7.008, 7.414, 7.582], [8.808, 6.131, 6.058], [6.715, 4.896, 8.346], [2.352, 7.602, 7.628], [0.707, 8.917, 13.959], [8.712, 0.802, 5.406], [2.603, 5.251, 12.535], [2.51, 1.845, 7.717], [8.764, 0.688, 9.946], [7.025, 7.468, 12.2], [8.872, 2.476, 12.549], [8.626, 1.701, 24.52], [2.991, 6.982, 20.486], [8.387, 0.061, 20.363], [9.801, 5.258, 20.919], [4.714, 9.075, 16.929], [8.595, 3.452, 22.566], [9.733, 3.457, 18.997], [9.483, 6.52, 18.627], [0.941, 8.687, 24.594], [4.499, 8.697, 20.834], [4.647, 3.512, 18.996], [1.915, 1.777, 20.678], [4.75, 5.189, 23.05], [8.629, 8.693, 24.53], [8.593, 10.44, 22.574], [1.704, 8.771, 17.22], [5.87, 3.443, 22.754], [3.38, 1.694, 24.532], [8.598, 6.951, 22.565], [4.418, 1.715, 21.018], [0.625, 6.946, 22.765], [3.227, 3.373, 20.486], [1.821, 0.163, 18.779], [3.292, 1.954, 16.967], [3.381, 8.684, 24.52], [7.339, 6.942, 24.146], [1.879, 3.432, 18.791], [10.006, 5.197, 23.052], [0.889, 4.995, 17.079], [7.286, 4.964, 20.336], [7.334, 3.447, 24.146], [3.346, 6.923, 22.572], [8.485, 6.805, 20.34], [3.174, 0.126, 20.502], [10.006, 8.692, 23.063], [3.34, 10.446, 22.575], [3.341, 3.434, 22.566], [3.379, 5.18, 24.526], [10.006, 1.695, 23.058], [0.939, 1.695, 24.589], [0.936, 5.195, 24.584], [7.337, 10.444, 24.154], [5.375, 8.772, 18.877], [0.123, 0.971, 13.949], [0.618, 3.445, 22.768], [2.09, 10.441, 24.164], [6.19, 8.69, 24.578], [0.619, 10.442, 22.78], [8.422, 3.322, 20.504], [5.667, 5.456, 19.236], [6.185, 5.194, 24.576], [0.505, 1.982, 17.07], [8.626, 5.201, 24.517], [0.592, 5.109, 19.224], [3.107, 10.293, 17.079], [7.067, 9.721, 19.209], [4.295, 0.011, 18.872], [2.089, 6.937, 24.157], [0.7, 8.884, 18.984], [1.941, 8.855, 20.573], [4.749, 1.694, 23.056], [2.029, 5.118, 20.684], [6.187, 1.7, 24.579], [9.794, 1.679, 20.938], [9.505, 8.59, 20.701], [4.757, 8.688, 23.054], [0.499, 1.758, 19.165], [5.865, 10.444, 22.77], [9.797, 0.016, 18.903], [2.09, 3.441, 24.155], [5.871, 6.939, 22.756], [4.51, 5.242, 20.93], [3.588, 4.331, 16.253], [5.293, 9.197, 11.204], [6.03, 2.041, 16.344], [9.338, 7.831, 15.631], [4.22, 6.904, 18.858], [9.055, 5.798, 16.515], [1.462, 6.945, 19.081], [2.472, 6.727, 16.224], [2.426, 0.078, 15.17], [3.562, 3.304, 13.502], [4.917, 3.289, 17.12], [7.474, 0.37, 16.468], [1.761, 3.253, 16.599], [4.98, 10.401, 12.94], [0.788, 6.358, 14.662], [7.357, 1.775, 20.095], [6.768, 7.186, 19.314], [6.113, 4.776, 17.37], [0.549, 4.5, 12.979]]}, "structure_after_r2SCAN": {"cell_angstrom": [10.5, 10.5, 30.0], "elements": "Si Si Si O Si O Si O O O O Si Si Si Si O O Si O Si Si O O Si O Si O O Si O O Si O Si O Si Si O Si Si Si O O O O O O O O Si O O O O Si O O O O O O O O O O O O O O O O O O Hf Hf O O O O O O O O O Hf O O O O O O O O Hf O O O Hf O Hf O O Hf O Hf Hf Hf O O O Hf O O Hf Hf O O Hf O O Hf Hf O O O Hf Hf O O Hf Hf O Hf O O O O Hf Hf O O Hf O O O O O O O Pb O Pb O Pb Ta Pb Ta Pb O O O O Pb", "tags": "1011110001110111010111011010011010000100011100000101010010010000010101112111121121112221222121112212112211222222221122221121211112112121121212211111111111111111111", "positions_angstrom": [[3.627, 5.673, 11.345], [4.583, 10.281, 6.331], [5.669, 7.686, 11.26], [8.969, 10.344, 12.317], [10.29, 7.67, 14.321], [8.645, 3.872, 10.194], [7.96, 3.932, 8.717], [3.571, 0.845, 5.573], [2.392, 4.998, 7.835], [6.609, 2.917, 11.198], [5.909, 6.905, 9.861], [8.297, 6.577, 12.038], [2.43, 1.911, 6.09], [2.021, 1.188, 11.371], [5.072, 2.838, 10.713], [1.986, 2.68, 11.966], [4.439, 0.126, 7.934], [9.082, 1.096, 13.368], [9.932, 1.533, 7.589], [8.011, 3.554, 11.634], [9.742, 10.358, 10.895], [2.89, 0.812, 10.047], [4.771, 2.489, 9.112], [1.352, 10.438, 13.961], [4.553, 6.801, 12.043], [3.667, 1.329, 8.736], [3.106, 6.285, 9.953], [2.744, 3.464, 5.662], [8.448, 7.494, 6.888], [9.442, 7.131, 13.016], [2.352, 0.126, 12.623], [3.612, 7.319, 6.618], [7.936, 0.985, 14.458], [7.721, 10.218, 6.15], [0.664, 5.128, 5.969], [2.115, 6.365, 8.667], [6.062, 6.389, 8.357], [4.502, 1.764, 11.78], [2.249, 4.91, 6.21], [8.604, 1.15, 8.443], [9.87, 1.815, 5.986], [1.443, 3.479, 14.751], [0.527, 0.788, 10.945], [8.848, 6.625, 10.516], [9.361, 3.34, 5.648], [0.924, 1.578, 5.521], [7.606, 2.42, 8.258], [9.434, 7.773, 8.166], [8.337, 8.736, 5.848], [9.916, 7.466, 9.646], [4.711, 6.505, 7.496], [4.482, 4.315, 11.025], [7.852, 10.403, 7.762], [10.15, 8.88, 10.4], [9.651, 4.77, 6.392], [9.295, 4.494, 7.964], [0.711, 6.538, 9.444], [6.132, 10.405, 5.804], [3.072, 6.178, 5.562], [7.936, 5.008, 12.399], [4.128, 8.732, 6.032], [7.008, 7.414, 7.582], [8.808, 6.131, 6.058], [6.715, 4.896, 8.346], [2.352, 7.602, 7.628], [0.688, 8.963, 13.903], [8.712, 0.802, 5.406], [2.612, 5.25, 12.521], [2.51, 1.845, 7.717], [8.752, 0.7, 9.951], [7.01, 7.519, 12.177], [8.882, 2.539, 12.554], [8.434, 1.858, 24.535], [2.827, 7.123, 20.5], [8.222, 0.217, 20.375], [9.63, 5.416, 20.924], [4.554, 9.206, 16.963], [8.404, 3.608, 22.58], [9.573, 3.612, 19.001], [9.331, 6.699, 18.635], [0.75, 8.844, 24.608], [4.326, 8.838, 20.856], [4.489, 3.662, 19.007], [1.736, 1.932, 20.692], [4.559, 5.346, 23.064], [8.438, 8.85, 24.544], [8.401, 10.597, 22.588], [1.542, 8.924, 17.24], [5.678, 3.599, 22.768], [3.188, 1.85, 24.546], [8.407, 7.108, 22.579], [4.236, 1.87, 21.028], [0.434, 7.102, 22.779], [3.059, 3.523, 20.494], [1.651, 0.31, 18.801], [3.146, 2.089, 16.986], [3.19, 8.841, 24.535], [7.148, 7.099, 24.161], [1.724, 3.584, 18.804], [9.814, 5.354, 23.066], [0.727, 5.131, 17.081], [7.123, 5.117, 20.339], [7.143, 3.603, 24.161], [3.155, 7.079, 22.586], [8.316, 6.96, 20.344], [2.991, 0.274, 20.518], [9.814, 8.849, 23.077], [3.149, 10.603, 22.59], [3.15, 3.59, 22.581], [3.188, 5.337, 24.541], [9.815, 1.851, 23.073], [0.748, 1.852, 24.603], [0.745, 5.352, 24.598], [7.146, 10.601, 24.169], [5.212, 8.914, 18.899], [0.126, 1.023, 13.92], [0.426, 3.601, 22.782], [1.899, 10.597, 24.178], [5.999, 8.847, 24.592], [0.428, 10.599, 22.795], [8.263, 3.477, 20.51], [5.505, 5.6, 19.243], [5.993, 5.35, 24.59], [0.364, 2.123, 17.075], [8.435, 5.358, 24.531], [0.43, 5.261, 19.239], [2.955, 10.429, 17.107], [6.906, 9.856, 19.246], [4.129, 0.149, 18.906], [1.898, 7.093, 24.171], [0.53, 9.026, 19.003], [1.763, 8.997, 20.591], [4.558, 1.851, 23.07], [1.849, 5.267, 20.703], [5.996, 1.856, 24.594], [9.623, 1.839, 20.952], [9.337, 8.747, 20.723], [4.566, 8.845, 23.068], [0.336, 1.908, 19.173], [5.674, 10.6, 22.784], [9.624, 0.174, 18.912], [1.898, 3.597, 24.169], [5.68, 7.096, 22.77], [4.337, 5.395, 20.937], [3.447, 4.469, 16.278], [5.268, 9.221, 11.151], [5.898, 2.167, 16.372], [9.328, 7.903, 15.594], [4.056, 7.044, 18.87], [8.925, 5.925, 16.514], [1.316, 7.09, 19.081], [2.373, 6.874, 16.309], [2.383, 0.141, 15.164], [3.505, 3.304, 13.514], [4.778, 3.426, 17.137], [7.406, 0.548, 16.513], [1.62, 3.395, 16.606], [4.941, 10.397, 12.907], [0.788, 6.425, 14.624], [7.211, 1.936, 20.059], [6.601, 7.332, 19.325], [5.974, 4.908, 17.385], [0.528, 4.597, 12.968]]}, "run_times": ["melt and quench of 2 cells with the learned potential PET-MAD, 64 runs (163 atoms): 2,686 to 6,185 s each on 4 vCPUs (AMD EPYC).", "r²SCAN relaxation, 128 runs (163 atoms): 104 to 767 s each on 16 vCPUs (AMD EPYC, Intel Xeon).", "HSE06 single point, 4 runs (163 atoms): 394 to 766 s each on 16 vCPUs (AMD EPYC, Intel Xeon)."]}